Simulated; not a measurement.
{"material": "amorphous SiO₂/largely crystalline HfO₂ with an oxide layer of 50% Ga and 50% Sc", "family": "dipole layers between amorphous silica and largely crystalline hafnia", "design": {"dopant": "Ga", "codopant": "Sc", "share": 50}, "added_cations_1e14_per_cm2": {"Ga": 3.63, "Sc": 3.63}, "method": "Learned potentials made this structure. NEP89 quenched the two films, and PET-MAD relaxed them, and then, with every mass set to 25 u, melted the middle of the stack at 5000 K, held it at 3200 K for 4.5 ps, cooled it to 1400 K in 9 ps and then to 100 K, and relaxed it. r²SCAN at 500 eV (PAW, Γ point, dipole correction) then relaxed it for up to 12 steps, towards 0.12 eV/Å. Atoms tagged 0 stayed where the potentials put them, and those tagged 2 moved as one body. The undoped stacks' and crystalline oxides' values were calculated beforehand in the DFT code, with the same PAW files. A threshold shift is the vacuum step of a blank, which is the same stack with a layer of HfO₂, less this stack's.", "check_against_measurements": "This method missed its check: for six elements, differences between mean shifts were 0.32 V off, where 0.25 was allowed and predicting no change gives 0.44. That supports a large change's direction, and not its size. The other quantities are unchecked. No measured shift was compared for Ga. Measured with Sc alone, in other stacks: −0.05 V for a whole film of its oxide, with fixed charge taken out (Adachi et al., ECS Transactions 11(4), 157, 2007).", "limits": "There is no silicon channel, gate metal or fixed charge, and the layer was put at the interface by hand. The potentials have no explicit long-range electrostatics. PET-MAD's energies favour large dipoles more than r²SCAN's do, so it probably exaggerates differences between layers. The slab's free faces can set its gap. The melt's height is fixed by an assumed volume for each oxide, which the added thickness mostly repeats.", "note": "This is one small glass. Its step scatters from glass to glass by 0.6 to 1.2 V, depending on the layer, so only the mean of many is a prediction. A state's shares are as the DFT code divides it among the atoms, and another division would give other shares.", "zero_of_the_shifts": "The blank only adds HfO₂ to HfO₂, which should shift nothing, yet its vacuum step lies 0.26 ± 0.05 V from that of the stack with no layer, for an unknown cause. So the zero of these shifts is unsure by about that much, and those from the blank were mostly more negative than the measured ones. This layer's mean shift is negative from the blank and positive from the stack with no layer, so the calculation doesn't show which way it moves a threshold.", "threshold_shift_of_all_cells_V": {"mean": -0.052, "standard_error": 0.061, "cells": 126, "mean_from_the_stack_with_no_layer": 0.207}, "r2SCAN": {"vacuum_step_hafnia_less_silica_eV": -1.454, "slab_gap_eV": 4.424, "highest_filled_state_shares": {"Si": 0.0, "O": 0.95, "Hf": 0.02, "Ga": 0.02, "Sc": 0.01}, "lowest_empty_state_shares": {"Si": 0.0, "O": 0.39, "Hf": 0.6, "Ga": 0.0, "Sc": 0.0}, "threshold_shift_V": -0.025, "largest_force_left_eV_per_angstrom": 0.11, "dopants": {"Ga": {"effective_coordination_number": 4.2, "oxygen_bond_angstrom": 1.863, "share_of_its_oxygens_on_Si": 0.13, "share_of_its_oxygens_on_Hf": 0.67}, "Sc": {"effective_coordination_number": 4.39, "oxygen_bond_angstrom": 2.051, "share_of_its_oxygens_on_Si": 0.14, "share_of_its_oxygens_on_Hf": 0.64}}, "Si_O_Si_bridges": 45, "oxygens_on_one_Si": 6, "O_O_bonds": 0}, "structure_from_the_learned_potentials": {"cell_angstrom": [10.5, 10.5, 29.0], "elements": "Si O Si O O O O O O Si O O Si O O O Si O O O Si O O O Si O O O O O Si O Si Si Si Si Si Si O O O O O Si Si O O O Si O O Si O Si Si O O Si O Si O O O O Si O O O O O Si O O Hf O O O O O O O O Hf Hf O Hf O O Hf O O O O O O O O O Hf Hf Hf Hf Hf Hf Hf O Hf O O O O O Hf Hf Hf Hf O O O Hf O O O Hf O O O Hf O O O O O Hf Hf O O O O Hf O Hf O O O O O O O O O O Ga Sc Ga Ga O O Sc Ga O O Sc Sc", "tags": "00101001100001000111111100000101000011100011011011010110011001000110111021122122111211212121211222121211122111121121221122221122221212211212122111111111111111111111", "positions_angstrom": [[4.132, 8.754, 6.08], [2.688, 8.373, 5.379], [9.397, 1.549, 13.515], [7.721, 10.191, 6.442], [8.062, 1.294, 12.611], [3.812, 10.216, 6.688], [1.936, 1.716, 6.199], [4.057, 2.937, 10.319], [3.696, 8.846, 12.497], [5.612, 3.394, 6.792], [0.353, 2.418, 8.289], [10.269, 0.332, 6.795], [8.254, 7.881, 8.616], [9.541, 2.986, 10.445], [8.756, 3.938, 8.051], [3.432, 5.638, 8.499], [9.342, 2.672, 8.882], [1.576, 2.228, 10.484], [0.893, 4.375, 11.819], [6.564, 2.057, 10.521], [3.433, 7.446, 11.794], [5.991, 4.546, 10.95], [5.681, 2.43, 12.925], [1.29, 6.166, 9.894], [0.407, 1.832, 6.75], [3.043, 1.366, 8.468], [9.001, 9.326, 8.599], [4.945, 4.82, 6.369], [0.233, 7.231, 5.7], [8.575, 8.608, 12.36], [9.237, 6.753, 6.139], [3.343, 7.758, 10.186], [8.638, 3.799, 6.424], [2.546, 6.866, 9.124], [3.883, 5.871, 6.944], [1.753, 7.31, 6.226], [0.889, 5.945, 11.446], [6.569, 1.42, 12.022], [3.358, 0.572, 11.189], [9.83, 2.774, 5.923], [2.514, 5.866, 6.048], [5.71, 3.415, 8.397], [1.44, 0.994, 15.825], [5.525, 3.261, 14.293], [7.04, 8.724, 6.222], [5.715, 4.856, 13.794], [9.697, 0.087, 14.187], [8.46, 1.379, 8.404], [5.599, 3.274, 10.011], [0.136, 1.954, 12.582], [4.424, 7.41, 6.968], [8.464, 7.197, 11.648], [5.634, 8.903, 5.418], [5.93, 5.508, 12.255], [0.422, 2.915, 11.331], [9.16, 6.843, 7.762], [8.917, 5.226, 5.711], [3.026, 1.721, 10.075], [8.001, 7.348, 10.095], [3.354, 1.25, 6.9], [6.888, 8.104, 7.744], [9.903, 6.464, 11.734], [7.098, 3.296, 6.127], [4.581, 2.198, 6.388], [8.854, 0.055, 7.554], [3.942, 0.286, 14.024], [5.738, 0.032, 12.016], [1.863, 7.658, 7.846], [7.339, 6.271, 12.376], [4.678, 6.481, 12.067], [4.162, 10.384, 12.434], [8.114, 7.74, 5.476], [9.115, 1.514, 23.567], [6.498, 1.501, 18.011], [8.078, 4.95, 19.826], [6.306, 1.511, 23.617], [9.116, 5.016, 23.565], [10.484, 8.695, 19.735], [1.376, 3.262, 21.806], [3.871, 8.512, 23.568], [5.075, 0.625, 16.714], [0.162, 4.882, 19.619], [1.39, 8.845, 18.266], [10.41, 10.26, 23.194], [5.18, 1.273, 19.476], [3.899, 3.087, 19.494], [3.866, 1.518, 23.563], [5.907, 6.456, 19.024], [7.743, 1.513, 22.094], [5.642, 3.448, 18.571], [3.907, 6.761, 21.608], [6.679, 2.874, 15.344], [9.122, 8.514, 23.568], [3.182, 8.007, 17.668], [1.383, 5.751, 16.094], [3.863, 5.016, 23.569], [6.305, 5.012, 23.618], [3.901, 3.269, 21.608], [6.887, 8.23, 18.307], [5.16, 6.762, 23.194], [10.046, 6.902, 16.294], [2.495, 5.014, 22.092], [9.397, 3.216, 19.415], [9.683, 6.754, 19.606], [3.968, 6.906, 19.189], [6.626, 3.263, 21.805], [10.413, 6.763, 23.19], [4.069, 7.439, 14.986], [8.03, 8.466, 20.005], [5.191, 8.808, 19.234], [6.905, 5.128, 16.719], [9.152, 3.261, 21.611], [1.59, 4.801, 17.937], [8.378, 3.783, 15.966], [7.743, 5.013, 22.094], [3.863, 10.282, 19.539], [9.155, 10.261, 21.61], [1.056, 5.013, 23.615], [2.506, 0.029, 18.086], [9.155, 10.334, 19.443], [1.056, 1.512, 23.621], [6.312, 8.514, 23.62], [6.629, 10.262, 21.802], [5.155, 3.263, 23.192], [6.095, 7.849, 16.526], [6.704, 9.664, 14.486], [6.631, 6.764, 21.807], [5.163, 10.261, 23.192], [1.379, 10.263, 21.806], [3.906, 10.259, 21.611], [0.744, 6.814, 18.212], [9.156, 6.764, 21.608], [3.792, 5.689, 17.339], [2.498, 8.514, 22.094], [2.492, 1.513, 22.095], [2.723, 1.547, 20.065], [2.972, 5.029, 19.743], [1.382, 6.764, 21.8], [9.221, 5.454, 15.36], [10.406, 3.261, 23.194], [10.358, 10.219, 17.604], [7.748, 8.513, 22.095], [1.062, 8.511, 23.617], [2.676, 8.503, 19.991], [7.92, 1.525, 19.929], [10.446, 1.488, 19.484], [2.687, 3.016, 17.846], [8.112, 2.855, 17.779], [7.551, 10.211, 18.052], [0.09, 3.448, 17.559], [4.082, 3.134, 14.98], [9.271, 2.608, 14.684], [6.746, 4.899, 18.525], [5.281, 6.072, 15.954], [2.666, 7.112, 16.08], [0.199, 10.036, 15.693], [1.204, 8.443, 16.113], [9.309, 8.502, 15.418], [5.161, 9.303, 15.402], [8.344, 9.209, 14.021], [2.04, 6.751, 12.291], [8.673, 7.038, 17.876], [3.435, 1.412, 15.619], [1.134, 1.568, 17.796]]}, "structure_after_r2SCAN": {"cell_angstrom": [10.5, 10.5, 29.0], "elements": "Si O Si O O O O O O Si O O Si O O O Si O O O Si O O O Si O O O O O Si O Si Si Si Si Si Si O O O O O Si Si O O O Si O O Si O Si Si O O Si O Si O O O O Si O O O O O Si O O Hf O O O O O O O O Hf Hf O Hf O O Hf O O O O O O O O O Hf Hf Hf Hf Hf Hf Hf O Hf O O O O O Hf Hf Hf Hf O O O Hf O O O Hf O O O Hf O O O O O Hf Hf O O O O Hf O Hf O O O O O O O O O O Ga Sc Ga Ga O O Sc Ga O O Sc Sc", "tags": "00101001100001000111111100000101000011100011011011010110011001000110111021122122111211212121211222121211122111121121221122221122221212211212122111111111111111111111", "positions_angstrom": [[4.132, 8.754, 6.08], [2.688, 8.373, 5.379], [9.306, 1.646, 13.341], [7.721, 10.191, 6.442], [8.097, 1.189, 12.357], [3.812, 10.216, 6.688], [1.936, 1.716, 6.199], [4.124, 2.862, 10.378], [3.829, 8.844, 12.429], [5.612, 3.394, 6.792], [0.353, 2.418, 8.289], [10.269, 0.332, 6.795], [8.254, 7.881, 8.616], [9.548, 3.055, 10.428], [8.756, 3.938, 8.051], [3.432, 5.638, 8.499], [9.342, 2.672, 8.882], [1.625, 2.462, 10.462], [0.79, 4.494, 11.881], [6.645, 2.13, 10.458], [3.512, 7.424, 11.788], [5.999, 4.573, 10.922], [5.847, 2.415, 12.964], [1.288, 6.203, 9.918], [0.407, 1.832, 6.75], [3.043, 1.366, 8.468], [9.001, 9.326, 8.599], [4.945, 4.82, 6.369], [0.233, 7.231, 5.7], [8.359, 8.708, 12.255], [9.237, 6.753, 6.139], [3.402, 7.711, 10.18], [8.638, 3.799, 6.424], [2.546, 6.866, 9.124], [3.883, 5.871, 6.944], [1.753, 7.31, 6.226], [0.894, 6.051, 11.479], [6.575, 1.432, 11.917], [3.157, 0.503, 11.048], [9.83, 2.774, 5.923], [2.514, 5.866, 6.048], [5.71, 3.415, 8.397], [1.225, 1.132, 15.634], [5.537, 3.242, 14.304], [7.04, 8.724, 6.222], [5.83, 4.816, 13.79], [9.553, 0.225, 14.095], [8.46, 1.379, 8.404], [5.624, 3.294, 9.997], [0.143, 2.021, 12.536], [4.424, 7.41, 6.968], [8.456, 7.258, 11.632], [5.634, 8.903, 5.418], [6.005, 5.487, 12.258], [0.421, 3.035, 11.319], [9.16, 6.843, 7.762], [8.917, 5.226, 5.711], [2.991, 1.768, 10.041], [8.012, 7.303, 10.074], [3.354, 1.25, 6.9], [6.888, 8.104, 7.744], [9.972, 6.716, 11.788], [7.098, 3.296, 6.127], [4.581, 2.198, 6.388], [8.854, 0.055, 7.554], [3.75, 0.394, 13.774], [5.621, 0.142, 11.79], [1.863, 7.658, 7.846], [7.421, 6.235, 12.362], [4.744, 6.46, 12.115], [4.076, 10.418, 12.244], [8.114, 7.74, 5.476], [8.922, 1.683, 23.379], [6.205, 1.711, 17.488], [7.847, 5.121, 19.658], [6.113, 1.68, 23.429], [8.923, 5.185, 23.377], [10.269, 8.863, 19.554], [1.183, 3.432, 21.618], [3.678, 8.681, 23.38], [4.766, 0.668, 16.36], [-0.07, 5.021, 19.378], [1.188, 8.995, 18.101], [10.217, 10.43, 23.006], [4.928, 1.433, 19.017], [3.693, 3.252, 19.28], [3.673, 1.688, 23.375], [5.711, 6.612, 18.718], [7.55, 1.682, 21.906], [5.403, 3.638, 18.312], [3.714, 6.931, 21.42], [6.509, 2.78, 15.537], [8.929, 8.684, 23.38], [2.982, 8.152, 17.473], [1.181, 5.897, 15.91], [3.67, 5.185, 23.381], [6.112, 5.181, 23.431], [3.708, 3.439, 21.42], [6.672, 8.447, 18.092], [4.967, 6.932, 23.006], [9.834, 7.06, 16.116], [2.302, 5.183, 21.904], [9.151, 3.352, 19.275], [9.464, 6.937, 19.412], [3.775, 7.059, 18.99], [6.433, 3.432, 21.617], [10.22, 6.932, 23.002], [3.904, 7.481, 14.819], [7.814, 8.648, 19.791], [4.978, 8.944, 19.045], [6.82, 5.216, 16.5], [8.959, 3.431, 21.423], [1.349, 4.968, 17.738], [8.399, 3.901, 15.888], [7.55, 5.182, 21.906], [3.668, 10.451, 19.352], [8.962, 10.43, 21.422], [0.864, 5.183, 23.428], [2.277, 0.184, 17.926], [8.917, 10.531, 19.249], [0.863, 1.681, 23.433], [6.119, 8.684, 23.432], [6.436, 10.431, 21.614], [4.962, 3.432, 23.004], [5.938, 8.021, 16.292], [6.526, 9.932, 14.31], [6.438, 6.933, 21.62], [4.97, 10.43, 23.004], [1.186, 10.432, 21.618], [3.713, 10.429, 21.423], [0.526, 6.975, 18.026], [8.963, 6.934, 21.42], [3.573, 5.828, 17.166], [2.305, 8.683, 21.906], [2.299, 1.683, 21.907], [2.554, 1.708, 19.889], [2.755, 5.195, 19.563], [1.189, 6.934, 21.612], [9.085, 5.584, 15.182], [10.213, 3.431, 23.006], [10.138, 10.365, 17.418], [7.555, 8.682, 21.907], [0.87, 8.681, 23.429], [2.471, 8.66, 19.794], [7.791, 1.685, 19.838], [10.258, 1.671, 19.244], [2.412, 3.189, 17.682], [7.894, 2.995, 17.683], [7.295, 10.451, 17.839], [-0.221, 3.656, 17.211], [4.013, 3.202, 14.795], [8.943, 2.802, 14.363], [6.576, 5.033, 18.307], [5.149, 6.209, 15.852], [2.49, 7.214, 15.909], [0.03, 10.148, 15.545], [1.018, 8.578, 15.926], [9.068, 8.633, 15.262], [4.947, 9.401, 15.121], [8.147, 9.401, 13.877], [2.103, 6.783, 12.305], [8.455, 7.206, 17.686], [3.2, 1.511, 15.324], [0.928, 1.72, 17.587]]}, "run_times": ["melt and quench of 2 cells with the learned potential PET-MAD, 64 runs (164 atoms): 2,582 to 6,351 s each on 4 vCPUs (AMD EPYC, Intel Xeon).", "r²SCAN relaxation, 127 runs (164 atoms): 113 to 1,102 s each on 16 vCPUs (AMD EPYC, Intel Xeon).", "HSE06 single point, 4 runs (164 atoms): 692 to 893 s each on 16 vCPUs (AMD EPYC, Intel Xeon)."]}